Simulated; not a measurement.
{"formula": "Pb6B10O21", "space_group": "P-1", "property": "electric field gradients and quadrupole couplings", "method": {"name": "r²SCAN", "program": "dft", "known_error": "In our tests on 74 crystals, 83 quadrupole couplings of various elements lay typically 10% from the measured ones, and within 25% four times in five, though small ones can be far off."}, "notes": ["The gradients are for atoms at rest. Vzz is the tensor's principal value of largest size. A coupling is the size of eQVzz/h, for the isotope's tabulated quadrupole moment Q (Stone, IAEA, INDC(NDS)-0833, 2021). A site's number counts its element's sites in the structure's order.", "Spin–orbit coupling is left out, which can move the gradients at and beside Pb. In our tests it moved some heavy elements' by next to nothing, and Bi's in Bi₂Se₃ by over half.", "We haven't compared a gradient at Pb1, Pb2 and Pb3 with measurement, so the known error doesn't cover it.", "The remaining notes are on the crystal's structure and ground state.", "The gap in r²SCAN is typically 20 to 30% too narrow, by our tests.", "With spin–orbit coupling a gap in r²SCAN is usually too narrow, so it needn't be nearer the real one than the gap without."], "caution": "Some of these results are doubtful; see the notes after them.", "structure": {"cell": {"a": 6.848, "b": 7.007, "c": 11.185, "alpha": 82.92, "beta": 78.3, "gamma": 61.16}, "sites": [["Pb", "2i", 0.0344, 0.7608, 0.5898], ["Pb", "2i", 0.241, 0.2638, 0.064], ["Pb", "2i", 0.3438, 0.1433, 0.6986], ["B", "2i", 0.1674, 0.5344, 0.2979], ["B", "2i", 0.2179, 0.869, 0.9451], ["B", "2i", 0.2768, 0.8255, 0.2415], ["B", "2i", 0.4444, 0.5672, 0.796], ["B", "2i", 0.4727, 0.3291, 0.4272], ["O", "1a", 0, 0, 0], ["O", "2i", 0.0312, 0.4816, 0.7112], ["O", "2i", 0.1135, 0.7674, 0.2938], ["O", "2i", 0.2328, 0.0375, 0.2379], ["O", "2i", 0.2455, 0.4286, 0.4179], ["O", "2i", 0.2604, 0.6828, 0.8919], ["O", "2i", 0.3519, 0.4227, 0.2002], ["O", "2i", 0.3717, 0.6641, 0.6739], ["O", "2i", 0.3737, 0.9359, 0.9455], ["O", "2i", 0.4475, 0.7778, 0.471], ["O", "2i", 0.4989, 0.6697, 0.2001]], "relaxed_in": "r²SCAN", "starting_structure": "a measured one from the Crystallography Open Database"}, "values": {"sites": {"Pb1": {"Vzz_1e21_V_per_m2": -39.3, "asymmetry": 0.24}, "Pb2": {"Vzz_1e21_V_per_m2": -27.8, "asymmetry": 0.59}, "Pb3": {"Vzz_1e21_V_per_m2": 31.5, "asymmetry": 0.6}, "B1": {"Vzz_1e21_V_per_m2": -0.58, "asymmetry": 0.58, "Vzz_axis": "at 20° to its shortest bond (to O)", "isotope": "11B", "quadrupole_coupling_size_MHz": 0.569, "highest_NQR_line_MHz": 0.3}, "B2": {"Vzz_1e21_V_per_m2": 2.45, "asymmetry": 0.36, "Vzz_axis": "at 88° to its shortest bond (to O)", "isotope": "11B", "quadrupole_coupling_size_MHz": 2.41, "highest_NQR_line_MHz": 1.23}, "B3": {"Vzz_1e21_V_per_m2": 2.56, "asymmetry": 0.24, "Vzz_axis": "at 87° to its shortest bond (to O)", "isotope": "11B", "quadrupole_coupling_size_MHz": 2.52, "highest_NQR_line_MHz": 1.27}, "B4": {"Vzz_1e21_V_per_m2": -0.49, "asymmetry": 0.91, "Vzz_axis": "at 22° to its shortest bond (to O)", "isotope": "11B", "quadrupole_coupling_size_MHz": 0.482, "highest_NQR_line_MHz": 0.272}, "B5": {"Vzz_1e21_V_per_m2": 2.49, "asymmetry": 0.42, "Vzz_axis": "at 90° to its shortest bond (to O)", "isotope": "11B", "quadrupole_coupling_size_MHz": 2.45, "highest_NQR_line_MHz": 1.26}, "O1": {"Vzz_1e21_V_per_m2": 11.7, "asymmetry": 0.91, "isotope": "17O", "quadrupole_coupling_size_MHz": 7.24, "highest_NQR_line_MHz": 1.94}, "O2": {"Vzz_1e21_V_per_m2": -5.42, "asymmetry": 0.7, "isotope": "17O", "quadrupole_coupling_size_MHz": 3.35, "highest_NQR_line_MHz": 0.932}, "O3": {"Vzz_1e21_V_per_m2": 7.57, "asymmetry": 0.16, "isotope": "17O", "quadrupole_coupling_size_MHz": 4.69, "highest_NQR_line_MHz": 1.4}, "O4": {"Vzz_1e21_V_per_m2": -5.79, "asymmetry": 0.61, "isotope": "17O", "quadrupole_coupling_size_MHz": 3.59, "highest_NQR_line_MHz": 1.01}, "O5": {"Vzz_1e21_V_per_m2": 7.28, "asymmetry": 0.07, "isotope": "17O", "quadrupole_coupling_size_MHz": 4.51, "highest_NQR_line_MHz": 1.35}, "O6": {"Vzz_1e21_V_per_m2": 9.29, "asymmetry": 0.41, "isotope": "17O", "quadrupole_coupling_size_MHz": 5.75, "highest_NQR_line_MHz": 1.67}, "O7": {"Vzz_1e21_V_per_m2": -8.89, "asymmetry": 0.73, "isotope": "17O", "quadrupole_coupling_size_MHz": 5.51, "highest_NQR_line_MHz": 1.52}, "O8": {"Vzz_1e21_V_per_m2": 6.97, "asymmetry": 0.84, "isotope": "17O", "quadrupole_coupling_size_MHz": 4.31, "highest_NQR_line_MHz": 1.17}, "O9": {"Vzz_1e21_V_per_m2": 5.06, "asymmetry": 0.93, "isotope": "17O", "quadrupole_coupling_size_MHz": 3.13, "highest_NQR_line_MHz": 0.838}, "O10": {"Vzz_1e21_V_per_m2": 4.47, "asymmetry": 0.78, "isotope": "17O", "quadrupole_coupling_size_MHz": 2.77, "highest_NQR_line_MHz": 0.76}, "O11": {"Vzz_1e21_V_per_m2": 7.13, "asymmetry": 0.66, "isotope": "17O", "quadrupole_coupling_size_MHz": 4.42, "highest_NQR_line_MHz": 1.24}}}, "ground_state": {"method": "r²SCAN", "program": "dft", "energy_above_hull_meV_per_atom": 1, "magnetic_order": "none"}, "notes_on_the_results": {"notes": ["By Löwdin's projections, B2's p orbital along the axis of Vzz holds 0.53 electrons, and the two across it 0.63 each on average; B3's p orbital along the axis of Vzz holds 0.52 electrons, and the two across it 0.63 each on average; B5's p orbital along the axis of Vzz holds 0.56 electrons, and the two across it 0.63 each on average. These counts move charge from anions to cations, so they compare only between sites with like neighbours, and to about 0.03 electron. In our tests an imbalance of under 0.2 electron followed the gradient poorly.", "Where the asymmetry is near 1, Vzz's sign and axis say little."]}, "run_times": {"this_property": ["r²SCAN single point with electric field gradients (37 atoms, 108 k-points): 28 s on 16 vCPUs (AMD EPYC).", "r²SCAN single point (37 atoms, 108 k-points): 41 s on 16 vCPUs (AMD EPYC).", "Together these used 18 vCPU-minutes."]}}